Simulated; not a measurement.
{"formula": "FeGa3", "space_group": "P4_2/mnm", "property": "vacancy", "of": {"defect": "Fe vacancy", "charge": 0}, "method": {"name": "r²SCAN supercell, relaxed in a fixed cell", "program": "dft", "known_error": "In 25 pure metals the vacancy's energy was 0.3 eV from the measured one on average and up to 1.1 eV off, and five vacancies other than O's in compounds with a gap were 0.2 to 1.1 eV too low; no alloy or metallic compound was checked, and of magnetic compounds only two oxides, whose O vacancies were 0.3 and 0.9 eV too high."}, "notes": ["Only the neutral defect was calculated, though in a crystal with a gap a charged one may cost less.", "The remaining notes are on the crystal's structure and ground state.", "In an intermetallic compound, boride, carbide or silicide of a transition metal, the gap in r²SCAN can be too wide as well as too narrow."], "values": {"formation_energy_with_its_atom_put_in_its_element_eV": null, "element_as": null, "change_of_net_moment_muB": null}, "structure": {"cell": {"a": 6.185, "c": 6.495}, "sites": [["Fe", "4f", 0.157, 0.157, 0], ["Ga", "4c", 0, 0.5, 0], ["Ga", "8j", 0.3447, 0.3447, 0.2637]], "relaxed_in": "r²SCAN", "starting_structure": "a measured one from the Crystallography Open Database"}, "ground_state": {"method": "r²SCAN", "program": "dft", "energy_above_hull_meV_per_atom": 0, "magnetic_order": "none"}, "notes_on_the_results": {"notes": ["Its energy isn't settled. It changes the moments of atoms over 5.1 Å away by up to 0.8 μB, so either its own holes or electrons have settled far from it, or the whole supercell has turned magnetic. In a supercell of 64 atoms that repeats every 10.9 Å, the calculation gave 1.87 eV for the vacancy, against ferromagnetic bcc Fe (space group Im-3m). A lone vacancy's energy in this crystal may be very different, so nothing here counts as a value. A learned potential (PET-OMat) gave DFT its first guess."]}, "run_times": {"this_property": ["The learned potential PET-OMat, relaxations of a supercell with a vacancy (63 atoms, 1 defect position): 27 s on 16 vCPUs (AMD EPYC).", "r²SCAN relaxation in a fixed cell, 3 runs (16 k-points): from 3.1 min (64 atoms, 4 steps) to 25 min (63 atoms, spin-polarised, 4 steps) on 16 vCPUs, summing to 37 min.", "r²SCAN single point, with its SCF unconverged, 3 runs (63 atoms, 16 k-points, spin-polarised): 9.3 to 24 min each on 16 vCPUs, summing to 52 min.", "r²SCAN single point, 3 runs (63 atoms, 16 k-points, spin-polarised): 16 to 29 min each on 32 vCPUs, summing to 65 min.", "r²SCAN single point, 2 runs (16 atoms): 21 s (64 k-points) and 37 s (180 k-points) on 4 vCPUs (Intel Xeon).", "r²SCAN single point (63 atoms, 45 k-points, spin-polarised): 22 min on 16 vCPUs (AMD EPYC).", "Together these used 65 vCPU-hours.", "Its runs, timed or not, include those on the perfect crystal, but not any shared ones behind its element's energy."]}}